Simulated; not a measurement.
{"formula": "Na2Sc2ZrS6", "space_group": "C2/m", "property": "electric field gradients and quadrupole couplings", "method": {"name": "r²SCAN", "program": "dft", "known_error": "In our tests on 74 crystals, 83 quadrupole couplings of various elements lay typically 10% from the measured ones, and within 25% four times in five, though small ones can be far off."}, "notes": ["The gradients are for atoms at rest. Vzz is the tensor's principal value of largest size. A coupling is the size of eQVzz/h, for the isotope's tabulated quadrupole moment Q (Stone, IAEA, INDC(NDS)-0833, 2021). A site's number counts its element's sites in the structure's order.", "The remaining notes are on the crystal's structure and ground state.", "The gap in r²SCAN is typically 20 to 30% too narrow, by our tests."], "values": {"sites": {"Na": {"Vzz_1e21_V_per_m2": -0.29, "asymmetry": 0.09, "Vzz_axis": "at 45° to its shortest bond (to S)", "isotope": "23Na", "quadrupole_coupling_size_MHz": 0.74, "highest_NQR_line_MHz": 0.371}, "Sc": {"Vzz_1e21_V_per_m2": 0.44, "asymmetry": 0.02, "isotope": "45Sc", "quadrupole_coupling_size_MHz": 2.33, "highest_NQR_line_MHz": 0.499}, "Zr": {"Vzz_1e21_V_per_m2": -1.51, "asymmetry": 0.43, "isotope": "91Zr", "quadrupole_coupling_size_MHz": 6.42, "highest_NQR_line_MHz": 1.86}, "S1": {"Vzz_1e21_V_per_m2": -0.59, "asymmetry": 0.03, "isotope": "33S", "quadrupole_coupling_size_MHz": 0.993, "highest_NQR_line_MHz": 0.496}, "S2": {"Vzz_1e21_V_per_m2": -0.62, "asymmetry": 0.1, "isotope": "33S", "quadrupole_coupling_size_MHz": 1.04, "highest_NQR_line_MHz": 0.523}}}, "structure": {"cell": {"a": 6.465, "b": 11.169, "c": 7.019, "beta": 107.92}, "sites": [["Na", "4g", 0, 0.1677, 0], ["Sc", "4h", 0, 0.3335, 0.5], ["Zr", "2c", 0, 0, 0.5], ["S", "4i", 0.2586, 0, 0.2858], ["S", "8j", 0.2366, 0.1662, 0.7144]], "relaxed_in": "r²SCAN", "starting_structure": "a calculated one from the Alexandria database"}, "ground_state": {"method": "r²SCAN", "program": "dft", "energy_above_hull_meV_per_atom": 0, "magnetic_order": "none"}, "run_times": {"this_property": ["r²SCAN single point with electric field gradients (11 atoms, 180 k-points): 27 s on 4 vCPUs (Intel Xeon)."]}}